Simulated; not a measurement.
{"formula": "Mg2SnSiP4", "space_group": "I-4", "property": "band gap under pressure", "method": {"name": "r²SCAN, from cells of slightly less and more volume with the shape and atoms relaxed, at 0 K", "program": "dft", "known_error": "In our tests of r²SCAN on nine mostly stiff crystals without moments, the gap's dE/d ln V was on average 1.0 eV from the measured one and its dE/dP 7 meV per GPa, though a soft crystal's error per GPa can be many times that."}, "notes": ["The slopes leave out spin–orbit coupling, which can change them.", "The remaining notes are on the crystal's structure and ground state.", "The gap in r²SCAN is typically 20 to 30% too narrow, by our tests."], "caution": "Some of these results are doubtful; see the notes after them.", "values": {"gap_slope_with_pressure_meV_per_GPa": null, "gap_slope_with_log_volume_eV": null, "least_direct_gap_slope_with_log_volume_eV": 1.73, "hydrostatic_bulk_modulus_GPa": 70.2}, "structure": {"cell": {"a": 5.801, "c": 10.884}, "sites": [["Mg", "2a", 0, 0, 0], ["Mg", "2c", 0, 0.5, 0.25], ["Sn", "2b", 0, 0, 0.5], ["Si", "2d", 0, 0.5, 0.75], ["P", "8g", 0.2286, 0.2731, 0.866]], "relaxed_in": "r²SCAN", "starting_structure": "a calculated one from the Open Quantum Materials Database"}, "ground_state": {"method": "r²SCAN", "program": "dft", "energy_above_hull_meV_per_atom": 4, "band_gap_eV": 1.97, "band_gap_with_spin_orbit_eV": 1.96, "magnetic_order": "none"}, "notes_on_the_results": {"notes": ["With 2% less and more volume (steps of 0.02 in ln V), and the shape and atoms relaxed, the pressure changes by +1.46 and −1.35 GPa, which is a bulk modulus of 70.2 GPa. Each 1% of volume changes a by 0.30% and c by 0.41%.", "The r²SCAN gap changes by −35 meV when squeezed and by −8 meV when stretched. Those make no single slope, as the bottom of the conduction bands moves to another k-point when stretched. The squeezed side alone gives a dE/d ln V of 1.76 eV and the stretched side −0.39, and neither counts as a result.", "The least direct gap changes by −35 meV when squeezed and by +34 meV when stretched, so its dE/d ln V is 1.73 eV and its dE/dP is −24.7 meV per GPa."]}, "run_times": {"this_property": ["r²SCAN relaxation in a fixed cell, 7 runs (8 atoms, 200 k-points): from 4 s (1 step) to 17 s (3 steps) on 16 vCPUs (AMD EPYC), summing to 56 s.", "r²SCAN single point with band energies, 3 runs (8 atoms, 4×4×4 k-mesh, bands at 44 k-points): 6 to 12 s each on 4 vCPUs, summing to 26 s.", "Together these used 17 vCPU-minutes."]}}